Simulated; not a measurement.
{"formula": "La2FeRhGe4", "space_group": "Amm2", "property": "relaxed structure and formation energy", "method": {"name": "r²SCAN", "program": "dft", "known_error": "On magnetic metals in our tests, it missed measured formation enthalpies by 0.08 eV per atom and volumes by 2% on average. Its competing phases and elements may have used any of our builds. Put on one zero, their energies agreed within 0.13 meV per atom in nine of ten, but about one magnetic run in fifty ended in another state."}, "notes": ["A learned potential took the relaxation's first steps, and DFT finished it. No distortion of lower symmetry was looked for, except any that an order of spins or orbitals brings, so the crystal may be unstable against one.", "The hull is built from a list of measured and predicted phases of these elements, in the same method. Most of those were relaxed by a learned potential and then loosely by DFT, which in a few left the potential's cell as it was.", "In our tests the cohesive energies of 22 transition metals missed by 0.4 eV per atom on average, and a compound carries its elements' errors in proportion.", "The states at the Fermi level are averaged over about 0.1 eV.", "A label such as La1 counts that element's sites, in the structure's order.", "Our list of phases has no other structure of this formula, so none was compared.", "r²SCAN puts the magnetic metals Cr, Fe and Co too low in energy beside many of their compounds, so one that has been made can seem unstable, most of all where that element is among its competing phases. In our tests, the formation energies of CoSb, Co₂P, Zr₂Co, HfCo₂, FeGe, FeSi and Cr₃Si lay about 0.1 to 0.2 eV per atom above measured ones, but those of Pt's alloys with Cr or Fe (CrPt₃, FePt, FePt₃ and Fe₃Pt) lay about as far below.", "r²SCAN can give a metal moments that are too large, or that the real one lacks, and can choose the wrong order."], "caution": "Some of these results are doubtful; see the notes after them.", "structure": {"cell": {"a": 4.299, "b": 4.29, "c": 17.716}, "sites": [["La", "2a", 0, 0, 0], ["La", "2b", 0.5, 0, 0.2101], ["Fe", "2a", 0, 0, 0.3583], ["Rh", "2b", 0.5, 0, 0.8547], ["Ge", "2a", 0, 0, 0.6426], ["Ge", "2a", 0, 0, 0.7897], ["Ge", "2b", 0.5, 0, 0.4227], ["Ge", "2b", 0.5, 0, 0.569]], "relaxed_in": "r²SCAN", "before_relaxation": {"source": "a calculated one from the Open Quantum Materials Database", "space_group": "Amm2", "cell": {"a": 4.204, "b": 4.265, "c": 17.968}, "sites": [["La", "2a", 0, 0, 0], ["La", "2b", 0.5, 0, 0.2122], ["Fe", "2a", 0, 0, 0.356], ["Rh", "2b", 0.5, 0, 0.8561], ["Ge", "2a", 0, 0, 0.644], ["Ge", "2a", 0, 0, 0.7907], ["Ge", "2b", 0.5, 0, 0.4209], ["Ge", "2b", 0.5, 0, 0.5671]]}}, "values": {"formation_energy_eV_per_atom": -0.712, "energy_above_hull_meV_per_atom": 52, "cohesive_energy_eV_per_atom": 4.9, "band_gap_eV": 0.0, "states_at_fermi_level_per_eV_per_atom": 0.39, "unenhanced_sommerfeld_coefficient_mJ_per_K2_per_mol_of_atoms": 0.91, "density_g_per_cm3": 7.39, "volume_Å3_per_atom": 20.42, "magnetic_order": "antiferromagnetic", "kind_of_order_is_decided_in_this_method": true, "net_moment_μB_per_formula_unit": 0.0, "dimensions_of_bonding": 3, "is_polar": true, "nearest_neighbours_Å": {"Fe–Ge": 2.43, "Rh–Ge": 2.44, "Ge–Ge": 2.51, "La–Ge": 3.26}, "neighbours": {"La1 and La2": "10 Ge at 3.26 to 3.35 Å, 2 Fe at 3.30 to 3.39 Å and 2 Rh at 3.34 to 3.35 Å [1 more Ge at 3.73 to 3.77 Å]", "Fe": "4 Ge (2 at 2.43 and 2 at 2.47 Å), 4 Rh at 3.04 Å and 4 La (2 at 3.30 and 2 at 3.39 Å)", "Rh": "4 Ge (2 at 2.44 and 2 at 2.46 Å), 4 Fe at 3.04 Å and 4 La (2 at 3.34 and 2 at 3.35 Å)", "Ge1 and Ge4": "3 Ge at 2.51 to 2.61 Å and 6 La at 3.26 to 3.31 Å", "Ge2 and Ge3": "2 Rh at 2.44 to 2.46 Å, 2 Fe at 2.43 to 2.47 Å, 1 Ge at 2.59 to 2.61 Å and 4 La at 3.33 to 3.35 Å [1 more La at 3.73 to 3.77 Å]"}, "lowest_mixture_of_other_formulas": [{"formula": "LaRhGe2", "space_group": "Cmcm", "share_of_atoms": 0.389, "formation_energy_eV_per_atom": -0.931, "structure_is_from": "the Materials Project"}, {"formula": "La3Ge5", "space_group": "Fdd2", "share_of_atoms": 0.333, "formation_energy_eV_per_atom": -0.855, "structure_is_from": "the Materials Project"}, {"formula": "Fe9Ge", "space_group": "C2/m", "share_of_atoms": 0.139, "formation_energy_eV_per_atom": -0.05, "structure_is_by_analogy": true}, {"formula": "LaRhGe3", "space_group": "I4mm", "share_of_atoms": 0.139, "formation_energy_eV_per_atom": -0.799, "structure_is_from": "the Materials Project"}], "energy_above_that_mixture_meV_per_atom": 52}, "notes_on_the_results": {"notes": ["The formation energy is relative to double hcp La, ferromagnetic bcc Fe, fcc Rh and diamond Ge.", "In its magnetic order, a distortion shifts atoms by up to 0.04 Å, which is averaged out in the structure that is given."]}, "run_times": {"relaxation_and_ground_state": ["The learned potential PET-OMat, first guess at the structure, which DFT may not use (8 atoms): 6 s on 4 vCPUs (AMD EPYC).", "r²SCAN single point, 7 runs (8 atoms): from 12 s (216 k-points, light settings) to 59 s (400 k-points, spin-polarised, light settings) on 4 vCPUs, summing to 3.7 min.", "r²SCAN single point, 12 runs (spin-polarised): from 14 s (8 atoms, 540 k-points) to 2.6 min (32 atoms, 100 k-points, light settings) on 16 vCPUs, summing to 11 min.", "r²SCAN relaxation, 6 runs (spin-polarised): from 26 s (8 atoms, 280 k-points, 6 steps) to 7.2 min (32 atoms, 72 k-points, 7 steps) on 16 vCPUs, summing to 19 min.", "r²SCAN single point with band energies (32 atoms, 144 k-points, bands at 121 k-points, spin-polarised): 7.2 min on 16 vCPUs (Intel Xeon).", "Together these used 10 vCPU-hours."]}}